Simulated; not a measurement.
{"what": "The passage of one Cu atom through monolayer h-BN with a four-atom hole (one N and its three neighbours) whose 6 rim atoms are replaced by O.", "series": ["Metals through monolayer h-BN with a four-atom hole (one N and its three neighbours) whose 6 rim atoms are replaced by O (the metal changes)", "Cu through openings in monolayer h-BN (the opening changes)"], "method": "Plane-wave PAW DFT in our DFT code, with a smooth cutoff about 540 eV, Gaussian smearing of 0.01 eV, a dipole correction and a search for lower electronic states at each minimum and top. Structures, and every value that names no other method, are from r²SCAN+rVV10 on Γ alone, at its own lattice constant. The values of HSE06+rVV10, rev-vdW-DF2, RPBE are single points at those structures, and not their own minima or saddles. HSE06's rVV10 has our DFT code's own fitted damping. RPBE has no dispersion. The periodic cell is neutral, with one guest, and the sheet free-standing, with no substrate, metal film or field. Energies are static, with no zero-point or thermal terms, and with collinear spin and no spin–orbit coupling.", "search": "The learned potential PET-MAD-S 1.6 proposed the structures: it dropped the atom on up to ten spots of each face (or of one, where they're alike) and put it at 16 random places in the sheet, all within 3.1 Å of the defect's middle. The minima and tops given here were then relaxed in r²SCAN+rVV10, with every atom free and the cell fixed, the tops by a climbing elastic band. The atom was also dropped into the widest channel, and straight over the potential's best landing, in r²SCAN+rVV10 itself. The path is the lowest over all those hops, which may be joined through copies by symmetry. Hops that looked far lower than the highest weren't climbed. No path was tried on which the atom stays behind in place of one of the sheet's, so a lower route may exist.", "lab_check": "The barriers are unchecked, as we found no measured one for a metal's passage through a known opening. Against related measurements, mostly on supported sheets or bulk crystals, r²SCAN+rVV10 missed two of our marks. Taking a top under the free atom's energy plus 0.3 eV as passable, it gave 4 of 5 reported outcomes (3 of them inferred with DFT's help), but not the only one that was blocked, Au at bilayer silica. For K on graphene it gave a binding 46% (0.46 eV) stronger, and a height just over 7% lower, than those on graphite, against marks of 25% and 7%. It met our marks on 6 bond lengths in graphene's holes (1.2% off on average; 4 are EXAFS fits of N-doped carbon powders) and on adatoms' sites and magnetism (5 of 6 right, but not Co's site).", "known_errors": "The search can miss a lower path or minimum. A second one, with other random starts and twice the effort, moved 5 of 58 random cases' barriers by over 0.1 eV: one down by 0.4 eV (53%), and four up by 8 to 14%. Another learned potential led DFT to a barrier over 0.1 eV lower in 2 of 27 (by 4 to 5%), and to such a deeper minimum in 1 of 28 (by 7% of its binding). Cells about twice as large moved 10 barriers by 0.05 eV on average (1.5% of their mean, but 45% of the smallest), and their binding energies by up to 7%, though the cases that depend most on the k-mesh weren't among them. In 4 cases VASP, on the same structures, differed by up to 0.02 eV in the barrier (at most 8%) and up to 0.13 eV in the binding energy (29% of that one).", "definitions": "A minimum counts if the guest has pulled none of the sheet's atoms from its place and lies within 3.9 Å of the defect's axis, or else only where no other was found. A landing is the lowest such one that an atom dropped from that side relaxed into, which can lie within the sheet, or at which the proposed paths stopped at over 0.5 Å from the middle on that side, if the way from there has the same top. A barrier is the path's top over that landing, so it leaves out the energy to get away again afterwards. The binding energy is the free atom's and the empty sheet's, less that of the deepest minimum that counts, which needn't lie on the path. A height is over the sheet's middle plane, as that lies about the atom. The solid metal is fcc Cu.", "empty_sheet": {"cell": "B33O6N29", "unstrained_lattice_constant_A": 2.499, "faces_are_alike": true, "widest_straight_channel_radius_to_the_nuclei_A": 2.56, "buckling_A": 0.01, "cell_moment_muB": {"r²SCAN+rVV10": 0.0, "HSE06+rVV10": 0.0, "rev-vdW-DF2": 0.0, "RPBE": 0.0}, "highest_filled_and_lowest_empty_level_from_the_upper_vacuum_eV": {"r²SCAN+rVV10": [-6.24, -0.85], "HSE06+rVV10": [-6.8, -1.04]}, "about": "This is the lowest form that was found from starts near the plain cut. One whose atoms have hopped to other sites could be lower.", "largest_move_as_the_opening_relaxed_A": 0.1}, "free_atom_moment_muB": {"r²SCAN+rVV10": 1.0, "HSE06+rVV10": 1.0, "rev-vdW-DF2": 1.0, "RPBE": 1.0}, "energies": {"barrier_from_above_eV": {"r²SCAN+rVV10": 0.55, "HSE06+rVV10": 0.49, "rev-vdW-DF2": 0.5, "RPBE": 0.72}, "binding_energy_eV": {"r²SCAN+rVV10": 0.52, "HSE06+rVV10": 0.23, "rev-vdW-DF2": 0.25, "RPBE": -0.22}, "top_over_the_free_atom_eV": {"r²SCAN+rVV10": 0.03, "HSE06+rVV10": 0.26, "rev-vdW-DF2": 0.25, "RPBE": 0.94}, "deepest_minimum_over_the_solid_metal_eV": {"r²SCAN+rVV10": 3.62}, "top_over_the_solid_metal_eV": {"r²SCAN+rVV10": 4.17}, "deepest_minimum_over_an_adatom_on_the_perfect_sheet_eV": {"r²SCAN+rVV10": 0.06, "HSE06+rVV10": 0.02, "rev-vdW-DF2": 0.1, "RPBE": 0.1}, "top_over_an_adatom_on_the_perfect_sheet_eV": {"r²SCAN+rVV10": 0.61, "HSE06+rVV10": 0.51, "rev-vdW-DF2": 0.6, "RPBE": 0.82}}, "agreement": {"barrier_from_above": "The 4 functionals span 0.23 eV (42% of r²SCAN+rVV10's value), and agree on the sign.", "binding_energy": "The 4 functionals span 0.74 eV (142% of r²SCAN+rVV10's value), and differ in sign.", "top_over_the_free_atom": "The 4 functionals span 0.91 eV, and agree on the sign."}, "rates": {"about": "log₁₀ of the passages a second of an atom at the upper landing, by Arrhenius's law with an assumed, and not calculated, attempt frequency of 10¹³ per second. It leaves out getting away on the far side, and the atom's leaving by easier ways.", "at_100_C": {"r²SCAN+rVV10": 5.6, "HSE06+rVV10": 6.4, "rev-vdW-DF2": 6.2, "RPBE": 3.3, "spread_in_decades": 3.1}, "at_400_C": {"r²SCAN+rVV10": 8.9, "HSE06+rVV10": 9.3, "rev-vdW-DF2": 9.3, "RPBE": 7.6, "spread_in_decades": 1.7}}, "landing_from_above": {"height_A": 1.63, "nearest_neighbours_A": {"O": [2.28, 2.28]}, "guest_hirshfeld_moment_muB": 0.81, "guest_bader_charge_e": 0.03, "largest_move_of_a_sheet_atom_A": 0.05, "cell_moment_muB": {"r²SCAN+rVV10": 1.0, "HSE06+rVV10": 1.0, "rev-vdW-DF2": 1.0, "RPBE": 1.0}, "highest_filled_and_lowest_empty_level_from_the_upper_vacuum_eV": {"r²SCAN+rVV10": [-3.58, -2.08], "HSE06+rVV10": [-3.54, -1.85]}}, "top_of_the_path": {"height_A": -0.0, "nearest_neighbours_A": {"O": [2.56, 2.56, 2.56, 2.57, 2.57, 2.57], "B": [2.94, 2.94, 2.94]}, "guest_hirshfeld_moment_muB": 0.56, "guest_bader_charge_e": 0.19, "largest_move_of_a_sheet_atom_A": 0.02, "cell_moment_muB": {"r²SCAN+rVV10": 1.0, "HSE06+rVV10": 1.0, "rev-vdW-DF2": 1.0, "RPBE": 1.0}, "highest_filled_and_lowest_empty_level_from_the_upper_vacuum_eV": {"r²SCAN+rVV10": [-1.95, -1.23], "HSE06+rVV10": [-2.11, -1.31]}, "energy_of_bending_the_sheet_alone_eV": 0.02}, "path": {"about": "From above to below, in r²SCAN+rVV10. Energies count from the landing from above, and the images' include the smearing's entropy.", "steps": [{"minimum_eV": 0.0, "height_A": 1.63, "nearest_neighbours_A": {"O": [2.28, 2.28]}}, {"hop": "climbed", "top_eV": 0.55, "images_height_A": [1.63, 1.41, 0.93, -0.0, -0.92, -1.41, -1.63], "images_eV": [0.0, 0.06, 0.16, 0.55, 0.16, 0.07, 0.0], "images_cell_moment_muB": [1.0, 1.0, 1.0, 1.0, 1.0, 1.0, 1.0]}, {"minimum_eV": 0.0, "height_A": -1.63, "nearest_neighbours_A": {"O": [2.28, 2.28]}}], "crosses_this_far_from_the_axis_A": 0.0}, "structures": {"about": "Cartesian positions in Å, from r²SCAN+rVV10, of the guest and of 24 of the sheet's atoms about its way.", "cell": [[14.996, 0.0, 0.0], [-7.498, 12.987, 0.0], [0.0, 0.0, 14.0]], "empty": ["B -2.44 2.88 0.00", "O -1.20 2.26 0.00", "B 1.28 -3.55 0.00", "N 2.50 -4.32 0.00", "O 1.35 -2.17 0.00", "O 2.56 -0.09 0.00", "B 0.00 2.93 0.00", "O 1.20 2.26 0.00", "N 0.00 4.36 0.00", "B 2.53 -1.46 0.00", "N 3.78 -2.18 0.00", "B 3.71 0.67 0.00", "N 4.99 -0.01 0.00", "B 2.44 2.88 0.00", "N 3.68 2.13 0.00", "N -2.50 -4.32 0.00", "N -3.78 -2.18 0.00", "B -3.71 0.67 0.00", "O -2.56 -0.09 0.00", "N -3.68 2.13 0.00", "B -1.28 -3.55 0.00", "N 0.00 -4.25 0.00", "B -2.53 -1.46 0.00", "O -1.35 -2.17 0.00"], "landing_from_above": ["Cu 0.00 -1.32 1.61", "B -2.43 2.88 -0.01", "O -1.20 2.26 -0.03", "B 1.28 -3.56 -0.01", "N 2.50 -4.32 0.00", "O 1.35 -2.16 -0.02", "O 2.56 -0.09 -0.04", "B 0.00 2.92 -0.01", "O 1.20 2.26 -0.03", "N 0.00 4.36 0.01", "B 2.54 -1.46 -0.01", "N 3.78 -2.18 0.00", "B 3.71 0.67 -0.02", "N 4.99 -0.01 0.00", "B 2.43 2.88 -0.01", "N 3.68 2.13 -0.02", "N -2.50 -4.32 0.00", "N -3.78 -2.18 0.00", "B -3.71 0.67 -0.02", "O -2.56 -0.09 -0.04", "N -3.68 2.13 -0.02", "B -1.28 -3.56 -0.01", "N 0.00 -4.26 -0.02", "B -2.54 -1.46 -0.01", "O -1.35 -2.16 -0.02"], "top_of_the_path": ["Cu 0.00 0.00 0.00", "B -2.44 2.89 0.00", "O -1.20 2.27 0.00", "B 1.28 -3.56 0.00", "N 2.50 -4.32 0.00", "O 1.36 -2.17 0.00", "O 2.56 -0.09 0.00", "B 0.00 2.94 0.00", "O 1.20 2.27 0.00", "N 0.00 4.37 0.00", "B 2.55 -1.47 0.00", "N 3.78 -2.18 0.00", "B 3.72 0.67 0.00", "N 5.00 -0.01 0.00", "B 2.44 2.89 0.00", "N 3.69 2.13 0.00", "N -2.50 -4.32 0.00", "N -3.78 -2.18 0.00", "B -3.72 0.67 0.00", "O -2.56 -0.09 0.00", "N -3.69 2.13 0.00", "B -1.28 -3.56 0.00", "N 0.00 -4.26 0.00", "B -2.55 -1.47 0.00", "O -1.36 -2.17 0.00"]}, "run_times": ["relaxation with r²SCAN+rVV10 in our DFT code (2 atoms): 4 s on 8 vCPUs (AMD EPYC).", "starting structures, relaxed by the learned potential PET-MAD-S 1.6 (68 atoms): 58 s on 4 vCPUs (AMD EPYC).", "r²SCAN+rVV10 relaxations in our DFT code, with searches for lower electronic states, 9 runs (68 to 69 atoms): 30 to 110 s each on 16 vCPUs (AMD EPYC, Intel Xeon).", "a search for resting places and paths, by the learned potential PET-MAD-S 1.6 (69 atoms): 126 s on 8 vCPUs (AMD EPYC).", "r²SCAN+rVV10 climbing elastic band in our DFT code, with a search for lower electronic states at its top (69 atoms): 293 s on 16 vCPUs (AMD EPYC).", "single points in our DFT code, with searches for lower electronic states, by r²SCAN+rVV10, rev-vdW-DF2, RPBE, 4 runs (1 to 69 atoms): 39 to 95 s each on 16 vCPUs (AMD EPYC).", "HSE06+rVV10 single point in our DFT code, started from r²SCAN+rVV10's, with searches for lower electronic states, 3 runs (1 to 69 atoms): 18 to 27 s each on one H200.", "single points in our DFT code, with searches for lower electronic states, by r²SCAN+rVV10 (68 atoms): 21 s on 16 vCPUs (AMD EPYC).", "HSE06+rVV10 single point in our DFT code, started from r²SCAN+rVV10's, with searches for lower electronic states (68 atoms): 20 s on one H100.", "r²SCAN+rVV10 relaxation of the solid metal in our DFT code (1 atoms): 9 s on 8 vCPUs (AMD EPYC)."]}